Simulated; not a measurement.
{"material": "amorphous Si₆₃Ca₃₇ oxide", "family": "silicate glasses and oxynitrides", "design": {"base": "Si", "second": "Ca", "second_percent": 37, "third": null, "third_percent": 0, "fourth": null, "fourth_percent": 0, "nitrogen": 0}, "nominal_atomic_percent": {"Ca": 14.07, "O": 61.98, "Si": 23.95}, "method": "One cell of this glass, which learned potentials quenched from the melt and DFT then relaxed. One cell's values scatter about the glass's. Springs kept the hot anions from pairing. So fast a quench leaves more disorder than a real glass has, and the composition may really crystallise or unmix. VASP then calculated the cells in r²SCAN+rVV10 at one k-point, without spin. A learned potential proposes how the ions follow a strain or a field, and directions in which it slides are pinned. That can leave one cell's modulus a fifth too high. The moduli are Voigt's averages, an upper bound. Neighbours are counted within 1.32 times the cation's usual distance to its three nearest anions, and their means are over the cations. The mean bond length averages each kind of bond's median. The formation energy is from the elements' crystals and molecules, with no correction. The electrons' responses are plain r²SCAN's. The spectrum is of independent electrons on a finer mesh, with the empty bands raised by HSE06's shift. Tauc's line is fitted where α is 30,000 to 200,000 per cm, and no gap is given where it ends well below the cells' lowest transitions. The index is at 633 nm, from ε∞ in a finite field, with that spectrum's dispersion.", "check_against_measurements": {"summary": "Against measurements on dense films and bulk glasses of oxides and oxynitrides, this method's mean error, and its root-mean-square error in a change, were: density 1% low and 5% (45 cases); Young's modulus 18% low and 21% (29 cases); index 1% high and 3% (34 cases); dielectric constant κ 3% low and 37% (76 cases); Tauc gap 13% low and 23% (31 cases, and 1 with no value). Over amorphous materials of all sorts, they were 1% high and 2% for 50 bond lengths, and 1% high and 13% for 53 coordination numbers. No formation energy or thermal conductivity was compared.", "properties": {"density": {"bar": "met", "least_change_taken_as_resolved": "12%"}, "Young's modulus": {"bar": "missed, with an error in a change of 21% (23% among films), against a bar of 11% and 64% for predicting no change", "least_change_taken_as_resolved": "26%"}, "refractive index": {"bar": "missed, with an error in a change of 4.1% among films, against a bar of 3.5% and 19% for predicting no change", "least_change_taken_as_resolved": "7%"}, "dielectric constant κ": {"bar": "missed, with an error in a change of 37% (45% among films), against a bar of 15% and 90% for predicting no change", "least_change_taken_as_resolved": "57%"}, "Tauc gap": {"bar": "missed, with an error in a change of 23%, against a bar of 9% and 39% for predicting no change", "least_change_taken_as_resolved": "26%"}, "mean bond length": {"bar": "missed, with an error in a change of 2.7% among films, against a bar of 2% and 22% for predicting no change", "least_change_taken_as_resolved": "4%"}, "mean coordination number": {"bar": "missed, with an error in a change of 13% (15% among films), against a bar of 10% and 69% for predicting no change", "least_change_taken_as_resolved": "17%"}}}, "atoms_in_the_cell": {"Ca": 14, "O": 62, "Si": 24}, "density_g_per_cm3": 2.68, "youngs_modulus_gpa": 65.368, "mean_coordination": 4.789, "mean_bond_length_angstrom": 1.991, "formation_energy_ev_per_atom": -3.141, "static_dielectric_constant": 7.21, "refractive_index": 1.597, "tauc_gap_ev": 6.625, "bulk_modulus_gpa": 41.518, "shear_modulus_gpa": 26.409, "electronic_dielectric_constant": 2.513, "hse06_gap_between_levels_at_gamma_ev": 5.853, "failures": [], "structure_from_the_learned_potential": {"cubic_cell_side_angstrom": 11.159, "positions_angstrom": {"Ca": [[0.614, 4.904, 1.022], [6.365, 0.713, 5.903], [9.988, 7.948, 4.024], [6.705, 7.127, 4.941], [6.548, 6.67, 8.344], [8.138, 1.314, 1.935], [8.885, 1.112, 8.66], [0.165, 8.004, 0.923], [1.876, 1.231, 7.228], [4.565, 4.352, 6.504], [0.552, 10.542, 10.15], [3.393, 6.858, 10.678], [4.06, 11.043, 1.363], [1.226, 10.784, 3.841]], "O": [[9.712, 3.778, 2.453], [4.78, 6.778, 6.745], [2.542, 5.849, 8.622], [2.159, 6.694, 1.392], [8.855, 6.766, 5.701], [6.289, 4.86, 5.169], [9.37, 0.289, 6.199], [2.575, 11.048, 8.966], [9.991, 8.9, 6.36], [3.007, 3.846, 4.59], [4.673, 9.971, 10.442], [6.656, 3.011, 3.228], [4.674, 2.126, 5.638], [7.87, 10.188, 1.696], [10.343, 10.536, 8.423], [3.656, 7.632, 3.503], [3.611, 4.414, 10.388], [10.138, 1.599, 3.873], [9.961, 9.452, 0.127], [9.111, 5.186, 9.134], [0.781, 10.681, 6.22], [8.703, 0.564, 10.926], [1.169, 4.044, 9.845], [1.597, 5.892, 3.751], [5.532, 7.454, 10.192], [2.291, 8.839, 10.331], [10.078, 10.226, 3.884], [7.756, 5.362, 3.114], [5.298, 2.442, 9.89], [10.912, 6.598, 10.429], [5.79, 8.801, 1.285], [4.09, 2.028, 3.072], [10.139, 3.404, 10.794], [7.362, 9.428, 10.402], [1.735, 0.26, 1.507], [10.909, 2.216, 8.41], [1.043, 8.361, 3.1], [8.678, 3.565, 4.814], [1.71, 5.163, 6.274], [0.797, 1.6, 10.726], [0.061, 6.39, 7.824], [7.247, 8.396, 6.848], [10.125, 6.324, 2.095], [2.971, 3.237, 7.975], [6.029, 4.416, 8.263], [3.427, 10.274, 3.34], [5.843, 9.296, 3.732], [5.073, 3.637, 1.191], [6.848, 1.803, 7.809], [5.951, 1.18, 1.533], [2.2, 1.383, 4.935], [7.76, 0.528, 4.154], [0.219, 3.844, 4.579], [2.226, 7.678, 6.767], [7.768, 3.107, 9.828], [3.29, 1.92, 0.255], [4.155, 9.13, 5.64], [7.879, 7.986, 3.088], [8.327, 4.97, 0.562], [9.044, 7.526, 8.435], [4.021, 8.864, 8.233], [1.383, 3.035, 1.75]], "Si": [[0.142, 2.773, 9.818], [8.544, 10.175, 0.139], [8.783, 7.908, 6.833], [1.578, 6.336, 7.359], [5.435, 2.478, 2.293], [4.354, 3.077, 11.006], [7.301, 4.193, 4.177], [10.035, 3.209, 3.977], [8.962, 5.235, 2.05], [9.293, 0.286, 4.535], [4.218, 9.107, 4.009], [3.831, 8.071, 6.836], [10.144, 6.479, 9.049], [1.754, 1.747, 0.93], [6.432, 2.975, 8.832], [6.926, 9.072, 2.471], [8.793, 4.209, 10.371], [10.524, 10.373, 6.845], [1.61, 4.642, 4.749], [2.596, 4.261, 9.09], [3.47, 2.237, 4.576], [2.157, 7.207, 2.946], [3.33, 9.736, 9.433], [5.887, 8.886, 10.799]]}}, "structure_relaxed_by_dft": {"cubic_cell_side_angstrom": 11.134, "positions_angstrom": {"Ca": [[0.622, 4.896, 1.032], [6.335, 0.609, 5.917], [9.971, 7.918, 4.034], [6.667, 7.121, 4.92], [6.542, 6.633, 8.309], [8.151, 1.337, 1.901], [8.85, 1.086, 8.623], [0.187, 7.994, 0.926], [1.873, 1.222, 7.2], [4.564, 4.324, 6.48], [0.56, 10.523, 10.127], [3.413, 6.84, 10.653], [4.045, 11.021, 1.355], [1.217, 10.743, 3.816]], "O": [[9.671, 3.772, 2.44], [4.776, 6.763, 6.719], [2.531, 5.845, 8.596], [2.179, 6.685, 1.383], [8.779, 6.748, 5.727], [6.27, 4.856, 5.17], [9.348, 0.276, 6.172], [2.577, 11.036, 8.944], [9.971, 8.869, 6.34], [3.017, 3.815, 4.607], [4.677, 9.956, 10.411], [6.658, 3.003, 3.224], [4.694, 2.081, 5.621], [7.879, 10.184, 1.687], [10.325, 10.509, 8.403], [3.672, 7.605, 3.515], [3.607, 4.408, 10.356], [10.084, 1.581, 3.835], [9.965, 9.433, 0.124], [9.061, 5.193, 9.102], [0.792, 10.647, 6.197], [8.715, 0.579, 10.893], [1.169, 4.03, 9.822], [1.617, 5.844, 3.721], [5.549, 7.435, 10.165], [2.295, 8.819, 10.316], [10.052, 10.179, 3.864], [7.735, 5.366, 3.126], [5.272, 2.413, 9.867], [10.861, 6.575, 10.425], [5.793, 8.802, 1.284], [4.085, 2.014, 3.056], [10.107, 3.424, 10.775], [7.365, 9.424, 10.371], [1.714, 0.237, 1.495], [10.859, 2.219, 8.381], [1.061, 8.329, 3.117], [8.67, 3.564, 4.819], [1.67, 5.157, 6.254], [0.772, 1.599, 10.703], [0.048, 6.418, 7.817], [7.212, 8.465, 6.822], [10.112, 6.317, 2.103], [2.96, 3.23, 7.938], [6.0, 4.394, 8.248], [3.415, 10.252, 3.319], [5.838, 9.299, 3.73], [5.073, 3.627, 1.189], [6.825, 1.776, 7.79], [5.955, 1.166, 1.523], [2.198, 1.36, 4.916], [7.715, 0.491, 4.133], [0.227, 3.803, 4.565], [2.22, 7.673, 6.74], [7.737, 3.099, 9.813], [3.259, 1.925, 0.266], [4.157, 9.129, 5.633], [7.873, 7.984, 3.096], [8.284, 4.986, 0.563], [8.994, 7.548, 8.435], [4.016, 8.841, 8.219], [1.342, 3.016, 1.77]], "Si": [[0.122, 2.773, 9.794], [8.548, 10.161, 0.134], [8.732, 7.925, 6.83], [1.561, 6.334, 7.337], [5.438, 2.464, 2.29], [4.339, 3.067, 10.985], [7.288, 4.185, 4.184], [10.007, 3.192, 3.959], [8.931, 5.242, 2.049], [9.254, 0.263, 4.507], [4.216, 9.098, 4.001], [3.828, 8.056, 6.818], [10.096, 6.489, 9.036], [1.723, 1.736, 0.937], [6.406, 2.949, 8.814], [6.929, 9.081, 2.473], [8.754, 4.216, 10.347], [10.508, 10.342, 6.821], [1.614, 4.608, 4.737], [2.59, 4.255, 9.06], [3.481, 2.203, 4.568], [2.175, 7.176, 2.945], [3.328, 9.719, 9.416], [5.894, 8.873, 10.771]]}}, "run_times": ["melt and quench on the learned potential PET-MAD-S 1.6, 6 runs (100 atoms): 3,777 to 4,693 s each on 4 vCPUs (Intel Xeon).", "r²SCAN+rVV10 relaxation in VASP, 6 runs (100 atoms): 289 to 937 s each on 16 vCPUs (AMD EPYC, Intel Xeon).", "r²SCAN response to a field in VASP, 4 runs (100 atoms): 922 to 1,825 s each on 16 vCPUs (AMD EPYC, Intel Xeon).", "r²SCAN+rVV10 force constants in VASP, 4 runs (100 atoms): 469 to 948 s each on 16 vCPUs (AMD EPYC, Intel Xeon).", "r²SCAN+rVV10 elastic constants in VASP, 6 runs (100 atoms): 632 to 1,237 s each on 16 vCPUs (AMD EPYC, Intel Xeon).", "HSE06 levels in VASP, 4 runs (100 atoms): 163 to 268 s each on 16 vCPUs (AMD EPYC, Intel Xeon).", "r²SCAN optical spectrum in VASP, 4 runs (100 atoms): 500 to 573 s each on 16 vCPUs (Intel Xeon)."]}